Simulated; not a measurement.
{"formula": "Ce2Pt2In", "space_group": "P4/mbm", "property": "electric field gradients and quadrupole couplings", "method": {"name": "r²SCAN", "program": "dft", "known_error": "These runs use the DFT code's usual PAW data, as the ground state did."}, "notes": ["The gradients are for atoms at rest. Vzz is the tensor's principal value of largest size. A coupling is the size of eQVzz/h, for the isotope's tabulated quadrupole moment Q (Stone, IAEA, INDC(NDS)-0833, 2021).", "Spin–orbit coupling is left out, which can move the gradients at and beside Ce, Pt and In. In our tests it moved some heavy elements' by next to nothing, and Bi's in Bi₂Se₃ by over half.", "We haven't compared a gradient at Pt with measurement, so the known error doesn't cover it.", "The remaining notes are on the crystal's structure and ground state.", "r²SCAN leaves the 4f electron of trivalent Ce at the Fermi level, which can make an insulator a metal. A partly filled 4f shell has several states in r²SCAN, and a calculation can end in one that is up to 0.1 eV per atom above the lowest.", "r²SCAN can give a metal moments that are too large, or that the real one lacks, and can choose the wrong order."], "caution": "Some of these results are doubtful; see the notes after them.", "structure": {"cell": {"a": 7.853, "c": 3.818}, "sites": [["Ce", "4g", 0.1729, 0.6729, 0], ["Pt", "4h", 0.3689, 0.8689, 0.5], ["In", "2b", 0, 0, 0.5]], "relaxed_in": "r²SCAN", "starting_structure": "a calculated one from the Materials Project"}, "values": {"sites": {"Ce": {"Vzz_1e21_V_per_m2": null}, "Pt": {"Vzz_1e21_V_per_m2": 31.6, "asymmetry": 0.47, "Vzz_axis": "along c"}, "In": {"Vzz_1e21_V_per_m2": 7.25, "asymmetry": 0.0, "isotope": "115In", "quadrupole_coupling_size_MHz": 135, "highest_NQR_line_MHz": 22.6}}}, "ground_state": {"method": "r²SCAN", "program": "dft", "energy_above_hull_meV_per_atom": 2, "magnetic_order": "antiferromagnetic"}, "notes_on_the_results": {"notes": ["In 10²¹ V/m², Vzz comes out as +4.16 (asymmetry 0.80) at Ce. That isn't given as a value, since the f shell may be partly filled, and this calculation can't be relied on for which of its orbitals are filled.", "By Löwdin's projections in the DFT code, Pt's d orbitals hold 8.97 electrons, and dxy + dx²−y² − (dxz + dyz)/2 − dz² is +0.01, with z along the axis of Vzz. These counts move charge from anions to cations, so they compare only between sites with like neighbours, and to about 0.03 electron. A positive imbalance makes Vzz more positive, but uneven p orbitals, which aren't counted, often outweigh it.", "The gradient at Pt is what is left of large parts that cancel.", "At In, a coarser mesh of k-points may change the gradient by up to a quarter, or by 0.04 × 10²¹ V/m² where it is small.", "The gradients are those of the magnetic state, whose order, uneven filling of the orbitals or slight distortion can give a site a gradient or an asymmetry that the structure's symmetry forbids. Where it makes a site's atoms differ, the largest is given. Vzz runs from +3.86 to +7.25 at In. An NQR line leaves out the hyperfine field of that order, which would split it.", "Where the asymmetry is near 1, Vzz's sign and axis say little.", "The remaining notes are on the crystal's structure and ground state.", "In its magnetic order, a distortion shifts atoms by up to 0.02 Å, which is averaged out in the structure that is given."]}, "run_times": {"this_property": ["r²SCAN single point with electric field gradients (20 atoms, 384 k-points, spin-polarised): 8.3 min on 16 vCPUs (Intel Xeon).", "r²SCAN single point with electric field gradients on a coarser k-mesh as a check (20 atoms, 256 k-points, spin-polarised): 3.5 min on 16 vCPUs (Intel Xeon).", "r²SCAN single point (20 atoms, 256 k-points, spin-polarised): 12 min on 16 vCPUs (AMD EPYC).", "Together these used 6.3 vCPU-hours."]}}